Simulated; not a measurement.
{"formula": "Ba3Mg2Sn9", "space_group": "Immm", "property": "electric field gradients and quadrupole couplings", "method": {"name": "r²SCAN", "program": "dft", "known_error": "In our tests on 74 crystals, 83 quadrupole couplings of various elements lay typically 10% from the measured ones, and within 25% four times in five, though small ones can be far off."}, "notes": ["The gradients are for atoms at rest. Vzz is the tensor's principal value of largest size. A coupling is the size of eQVzz/h, for the isotope's tabulated quadrupole moment Q (Stone, IAEA, INDC(NDS)-0833, 2021). A site's number counts its element's sites in the structure's order.", "Spin–orbit coupling is left out, which can move the gradients at and beside Sn. In our tests it moved some heavy elements' by next to nothing, and Bi's in Bi₂Se₃ by over half.", "At Ba1, Ba2, Sn1 and Sn2, a coarser mesh of k-points may change the gradient by up to a quarter, or by 0.04 × 10²¹ V/m² where it is small.", "The remaining notes are on the crystal's structure and ground state.", "r²SCAN puts grey tin, the reference for Sn, about 0.1 eV per atom too far below white tin, the metal (against the real difference in Mehl et al., arXiv:2010.07168). So a metal's formation energy can be about 0.1 eV too high for each Sn atom, as our fit to measured intermetallics also finds, with a wide scatter. That changes its energy above the hull only where elemental Sn is a competing phase."], "caution": "Some of these results are doubtful; see the notes after them.", "structure": {"cell": {"a": 4.634, "b": 12.085, "c": 15.717}, "sites": [["Ba", "2a", 0, 0, 0], ["Ba", "4i", 0, 0, 0.2765], ["Mg", "4h", 0, 0.1588, 0.5], ["Sn", "2d", 0.5, 0, 0.5], ["Sn", "8l", 0, 0.3073, 0.1545], ["Sn", "8l", 0, 0.3389, 0.3659]], "relaxed_in": "r²SCAN", "starting_structure": "a calculated one from the Alexandria database"}, "values": {"sites": {"Ba1": {"Vzz_1e21_V_per_m2": -4.41, "asymmetry": 0.74, "isotope": "137Ba", "quadrupole_coupling_size_MHz": 25.1, "highest_NQR_line_MHz": 13.7}, "Ba2": {"Vzz_1e21_V_per_m2": 5.5, "asymmetry": 0.97, "isotope": "137Ba", "quadrupole_coupling_size_MHz": 31.4, "highest_NQR_line_MHz": 18.0}, "Mg": {"Vzz_1e21_V_per_m2": -0.39, "asymmetry": 0.7, "Vzz_axis": "along b", "isotope": "25Mg", "quadrupole_coupling_size_MHz": 1.88, "highest_NQR_line_MHz": 0.521}, "Sn1": {"Vzz_1e21_V_per_m2": -25.2, "asymmetry": 0.58}, "Sn2": {"Vzz_1e21_V_per_m2": 9.73, "asymmetry": 0.16}, "Sn3": {"Vzz_1e21_V_per_m2": null}}}, "ground_state": {"method": "r²SCAN", "program": "dft", "energy_above_hull_meV_per_atom": 103, "magnetic_order": "none"}, "notes_on_the_results": {"notes": ["In 10²¹ V/m², Vzz comes out as −0.46 (asymmetry 0.89) at Sn3. That isn't given as a value, since it changes much with the k-points.", "Where the asymmetry is near 1, Vzz's sign and axis say little.", "The remaining notes are on the crystal's structure and ground state.", "The crystal's relaxation moved far from the starting structure."]}, "run_times": {"this_property": ["r²SCAN single point with electric field gradients, 2 runs (14 atoms): 10 s (192 k-points) and 24 s (432 k-points) on 16 vCPUs."]}}